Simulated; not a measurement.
{"material": "A free film of monoclinic (P2₁/c) HfO2 with (001) faces, 6 layers of cations thick, in a 2×1 cell, at its crystal's own lattice, bare, doped with 1 × (1 Al for Hf and 1 F for O) in the cell", "series": ["A free film of HfO2, 6 layers of cations thick, with 4 in each, at its crystal's own lattice, doped with 1 × (1 Al for Hf and 1 F for O) in the cell. What changes is the phase and its face.", "A free film of monoclinic (P2₁/c) HfO2 with (001) faces, 6 layers of cations thick, in a 2×1 cell, at its crystal's own lattice, bare, doped with 1 × (a dopant's neutral group) in the cell. What changes is the dopant.", "A free film of a compound in the phase monoclinic (P2₁/c) with (001) faces, 6 layers of cations thick, in a 2×1 cell, at its crystal's own lattice, bare, doped with 1 × (1 Al for the host's cation and 1 F for O) in the cell. What changes is the compound."], "method": "Plane-wave PAW DFT in VASP 6.6.1, with static nuclei and a 600 eV cutoff, on a neutral periodic film of Hf23AlO47F with 14 Å of vacuum and a dipole correction. It was cut from the crystal's r²SCAN+rVV10 structure (indexed on a cell of 5.087, 5.183 and 5.249 Å at 90.0°, 99.3° and 90.0°), with a face of 10.174 × 5.183 Å at 90.0°. Energies are on a 1×2 k-mesh that is shifted off Γ. Levels are on a 1×2 one with Γ, which can miss a band's edge, and so are HSE06's energies, as differences from r²SCAN+rVV10's. One-shot HSE06 is HSE06's energy and levels on r²SCAN+rVV10's orbitals, without self-consistency. There is no vibrational energy, substrate or electrode. The cell has 24 cation sites, 4 in each layer, so the dopants aren't dilute. At each depth the learned potential PET-MAD, with an electrostatic term of ours, searched their sites and surroundings, from the undoped film's r²SCAN+rVV10 structure. The dopants stay in the named layers of cations, or for an anion beside them, and anything that only balances their charge may lie about a layer further. The middle is only 2 layers under a face's, so it isn't the bulk. It is both central layers, which dopants may share, so the sign of the vacuum's step there can depend on which the search took. r²SCAN+rVV10 relaxed the lowest few, with every atom free and steps from PET-MAD, and the other functionals' values are single points on the lowest that keeps the phase, or failing that the lowest. For the solution energy the undoped film takes up 1 cation of corundum and 1 HF and gives off 1 cation of monoclinic HfO2 and 0.5 H2O, with molecules as free ones at 0 K. By our own mark, a doped film keeps its phase if the bonds of the half of its cations that lie furthest from the dopants are, as vectors, within 0.16 Å of the undoped film's on average.", "known_errors": ["r²SCAN+rVV10's segregation energies, against 4 estimated from annealed surfaces (Y in ZrO2 and Al2O3, Ca in MgO and Mg in Al2O3): 143% off on average (our mark is 50%), and 3 are too large in size; 4 of 4 have the right sign. This missed our marks. Their trends across dopants, and the solution energies, are unchecked.", "The crystals' ionisation energies in HSE06, one-shot or self-consistent, against 9 from photoemission on oxides and GaN: 7% off on average (our mark is 10%), and 3 are too large in size; the changes between them are 71% off (mark 50%), and 24 of 27 go the right way. This missed our marks.", "A search with twice the effort, from another seed, found a lower form, by over 0.05 eV a cell, in 3 of 35 of the dopants' depths that keep their phase. The largest gain was 1.05 eV a cell, or 70% of their mean solution energy.", "In PBEsol, Quantum ESPRESSO's energies for each area differ from VASP's by 1.1% on average, in 82 of our bare films.", "On average over the 348 of our bare HfO2 films that had both, one-shot HSE06 differs from self-consistent HSE06 by 0.3% in the energy for each area, +0.05 eV (+0.6%) in the ionisation energy and +0.13 eV (+2.5%) in the gap.", "Another code, our DFT code, with its own PAW files, puts the polar, antipolar and tetragonal crystals' r²SCAN+rVV10 energies over the monoclinic's within 2.1 meV per cation of VASP's, and within 3.5%.", "A dopant's own empty level may be further off. One-shot gaps are wider than self-consistent ones by 10% in TiO2, 32% in CeO2, and within 5% of them in our other compounds that had both.", "A doped film often has several nearly tied forms, and which is lowest can change the vacuum's step by 1 eV, or as much as its whole size."], "doubts": ["Some of these results are doubtful; see the notes after them."], "thickness_at_the_crystal's_density_nm": 1.55, "segregation_energy_eV_per_Al": {"about": "The film's energy with the dopants there, over that with them in its middle.", "in the top layer": {"r²SCAN+rVV10": -1.999, "r²SCAN": -1.947, "PBEsol": -1.887, "LDA": -2.028, "one-shot HSE06": -2.008, "methods_agree_on_the_sign": "yes"}, "in the second layer": {"r²SCAN+rVV10": -0.601, "r²SCAN": -0.586, "PBEsol": -0.612, "LDA": -0.645, "one-shot HSE06": -0.638, "methods_agree_on_the_sign": "yes"}}, "about_the_edges": "Against the vacuum beside each face. The film's own edges are its last filled and first empty levels, wherever in the film they lie.", "the_undoped_film's_own_edges_eV": {"r²SCAN+rVV10": {"top": {"ionisation_energy": 7.4, "electron_affinity": 3.22}, "bottom": {"ionisation_energy": 7.4, "electron_affinity": 3.22}, "gap": 4.18}, "one-shot HSE06": {"top": {"ionisation_energy": 8.17, "electron_affinity": 2.78}, "bottom": {"ionisation_energy": 8.17, "electron_affinity": 2.78}, "gap": 5.39}}, "about_the_sites": "Coordinations are Hoppe's effective ones, with their weighted bond lengths, and charges are Bader's.", "with_the_dopants": {"in the top layer": {"search": "PET-MAD relaxed 594 starts, of which 0 left the phase, and r²SCAN+rVV10 relaxed 3. Of PET-MAD's starts, 5 came from the forms that like dopants or hosts take. The others ended +0.13 and +0.30 eV from this one.", "r²SCAN+rVV10_change_in_the_bonds_far_from_them_A": 0.01, "that_change_in_each_layer_from_the_top_A": [0.46, 0.19, 0.05, 0.02, 0.01, 0.01], "solution_energy_eV_per_Al": {"r²SCAN+rVV10": -1.778, "r²SCAN": -1.774, "PBEsol": -1.61, "LDA": -1.723, "one-shot HSE06": -1.739, "methods_agree_on_the_sign": "yes"}, "change_from_the_undoped_film_in_the_top's_vacuum_over_the_bottom's_eV": {"r²SCAN+rVV10": 0.6, "r²SCAN": 0.61, "PBEsol": 0.54, "LDA": 0.54}, "the_film's_own_edges_eV": {"r²SCAN+rVV10": {"top": {"ionisation_energy": 8.01, "electron_affinity": 3.83}, "bottom": {"ionisation_energy": 7.41, "electron_affinity": 3.22}, "gap": 4.19}, "one-shot HSE06": {"top": {"ionisation_energy": 8.78, "electron_affinity": 3.39}, "bottom": {"ionisation_energy": 8.17, "electron_affinity": 2.78}, "gap": 5.39}}, "r²SCAN+rVV10_sites": [{"what": "Al", "depth_under_the_top_layer_A": 0.07, "coordination": 3.9, "bond_A": 1.778, "bader_charge_e": 2.47}, {"what": "F", "depth_under_the_top_layer_A": -0.95, "distances_to_those_before_A": [4.15], "as": "1 F on 2 cations at 2.16 Å, -0.75 e"}]}, "in the second layer": {"search": "PET-MAD relaxed 614 starts, of which 0 left the phase, and r²SCAN+rVV10 relaxed 5. Of PET-MAD's starts, 6 came from the forms that like dopants or hosts take. The others ended +0.09, +0.31, +0.49 and +0.57 eV from this one.", "r²SCAN+rVV10_change_in_the_bonds_far_from_them_A": 0.04, "that_change_in_each_layer_from_the_top_A": [0.35, 0.09, 0.05, 0.03, 0.02], "solution_energy_eV_per_Al": {"r²SCAN+rVV10": -0.38, "r²SCAN": -0.413, "PBEsol": -0.335, "LDA": -0.34, "one-shot HSE06": -0.369, "methods_agree_on_the_sign": "yes"}, "change_from_the_undoped_film_in_the_top's_vacuum_over_the_bottom's_eV": {"PBEsol": 0.52, "LDA": 0.52}, "the_film's_own_edges_eV": {"r²SCAN+rVV10": {"top": {"ionisation_energy": 8.0, "electron_affinity": 3.82}, "bottom": {"ionisation_energy": 7.41, "electron_affinity": 3.23}, "gap": 4.18}, "one-shot HSE06": {"top": {"ionisation_energy": 8.77, "electron_affinity": 3.38}, "bottom": {"ionisation_energy": 8.18, "electron_affinity": 2.78}, "gap": 5.39}}, "r²SCAN+rVV10_sites": [{"what": "Al", "depth_under_the_top_layer_A": 3.07, "coordination": 5.6, "bond_A": 1.902, "bader_charge_e": 2.53}, {"what": "F", "depth_under_the_top_layer_A": 1.72, "distances_to_those_before_A": [1.85], "as": "1 F on 3 cations at 2.15 Å, -0.85 e"}]}, "in the middle": {"search": "PET-MAD relaxed 577 starts, of which 0 left the phase, and r²SCAN+rVV10 relaxed 3. Of PET-MAD's starts, 5 came from the forms that like dopants or hosts take. The others ended +0.11 and +0.31 eV from this one.", "r²SCAN+rVV10_change_in_the_bonds_far_from_them_A": 0.02, "that_change_in_each_layer_from_the_top_A": [0.01, 0.02, 0.05, 0.22, 0.1, 0.05], "solution_energy_eV_per_Al": {"r²SCAN+rVV10": 0.221, "r²SCAN": 0.173, "PBEsol": 0.277, "LDA": 0.305, "one-shot HSE06": 0.269, "methods_agree_on_the_sign": "yes"}, "change_from_the_undoped_film_in_the_top's_vacuum_over_the_bottom's_eV": {"r²SCAN+rVV10": -0.02, "r²SCAN": -0.01, "PBEsol": -0.01, "LDA": -0.01}, "the_film's_own_edges_eV": {"r²SCAN+rVV10": {"top": {"ionisation_energy": 7.4, "electron_affinity": 3.22}, "bottom": {"ionisation_energy": 7.41, "electron_affinity": 3.24}, "gap": 4.18}, "one-shot HSE06": {"top": {"ionisation_energy": 8.17, "electron_affinity": 2.78}, "bottom": {"ionisation_energy": 8.18, "electron_affinity": 2.8}, "gap": 5.39}}, "r²SCAN+rVV10_sites": [{"what": "Al", "depth_under_the_top_layer_A": 7.32, "coordination": 5.1, "bond_A": 1.908, "bader_charge_e": 2.52}, {"what": "F", "depth_under_the_top_layer_A": 8.41, "distances_to_those_before_A": [2.34], "as": "1 F on 2 cations at 2.22 Å, -0.82 e"}]}}, "r²SCAN+rVV10_structure_with_the_dopants_in_the_top_layer": {"cell_A": [[10.174, 0.0, 0.0], [0.0, 5.183, 0.0], [0.0, 0.0, 29.2]], "fractional_positions": {"O": "0.6874 0.7042 0.7608; 0.1625 0.6606 0.7575; 0.9347 0.1865 0.7533; 0.4085 0.6945 0.7078; 0.9156 0.6956 0.7030; 0.2056 0.1526 0.6978; 0.7332 0.2619 0.6813; 0.6821 0.7660 0.6716; 0.1822 0.6957 0.6675; 0.4938 0.3039 0.6590; 0.9961 0.3035 0.6540; 0.4612 0.8189 0.6140; 0.9591 0.8148 0.6129; 0.2710 0.2516 0.5979; 0.7733 0.2640 0.5923; 0.7275 0.7545 0.5838; 0.2318 0.7465 0.5825; 0.5377 0.2061 0.5659; 0.0456 0.1813 0.5642; 0.9980 0.6841 0.5248; 0.5008 0.6968 0.5244; 0.3142 0.2543 0.5055; 0.8151 0.2511 0.5036; 0.7694 0.7629 0.4939; 0.2698 0.7650 0.4938; 0.5837 0.3237 0.4747; 0.0858 0.3275 0.4738; 0.0403 0.8281 0.4350; 0.5413 0.8248 0.4347; 0.3553 0.2668 0.4155; 0.8554 0.2666 0.4148; 0.3113 0.7551 0.4032; 0.8112 0.7551 0.4031; 0.6249 0.1940 0.3849; 0.1258 0.1914 0.3846; 0.0823 0.6888 0.3440; 0.5830 0.6909 0.3437; 0.3892 0.2421 0.3273; 0.8892 0.2420 0.3270; 0.3548 0.7558 0.3095; 0.8548 0.7558 0.3094; 0.6558 0.3048 0.2962; 0.1561 0.3053 0.2962; 0.1252 0.8119 0.2505; 0.6252 0.8116 0.2503; 0.3981 0.2997 0.2393; 0.8979 0.2999 0.2392", "F": "0.6065 0.1830 0.7540", "Hf": "0.7917 0.9702 0.7291; 0.0562 0.4197 0.7212; 0.5854 0.5084 0.7167; 0.8404 0.5453 0.6408; 0.3478 0.5423 0.6391; 0.1186 0.0287 0.6293; 0.6203 0.0591 0.6268; 0.3795 0.9657 0.5512; 0.8806 0.9650 0.5509; 0.1598 0.4619 0.5379; 0.6632 0.4685 0.5369; 0.4219 0.5517 0.4617; 0.9226 0.5494 0.4612; 0.2042 0.0512 0.4476; 0.7041 0.0517 0.4473; 0.4658 0.9637 0.3710; 0.9658 0.9642 0.3709; 0.2448 0.4653 0.3581; 0.7448 0.4657 0.3579; 0.0096 0.5425 0.2784; 0.5097 0.5430 0.2784; 0.2776 0.0540 0.2704; 0.7775 0.0540 0.2702", "Al": "0.2519 0.8400 0.7191"}}, "notes_on_the_results": {"doubts": ["With the host's own atoms put back, the film with the dopants in the top layer relaxes in PET-MAD to 0.61 eV over the undoped film, so its values probably include a lasting rearrangement of the host."]}, "run_times": ["a crystal's r²SCAN+rVV10 relaxation in VASP, with steps from PET-MAD (12 atoms): 473 s on 16 vCPUs (AMD EPYC).", "a search of the faces with the learned potential PET-MAD, 4 runs (36 to 72 atoms): 132 to 349 s each on 16 vCPUs (AMD EPYC, Intel Xeon).", "a film's r²SCAN+rVV10 relaxation in VASP, with steps from PET-MAD, 15 runs (36 to 72 atoms): 607 to 1,665 s each on 16 vCPUs (AMD EPYC, Intel Xeon).", "a search of the dopants' sites with the learned potential PET-MAD, 12 runs (72 atoms): 156 to 260 s each on 32 vCPUs (AMD EPYC, Intel Xeon).", "a search of the dopants' sites with the learned potential PET-MAD, 9 runs (72 atoms): 25 to 104 s each on 8 vCPUs (AMD EPYC, Intel Xeon).", "a film's single points in VASP, in r²SCAN+rVV10, r²SCAN, PBEsol and the LDA, with Bader's charges by critic2, 4 runs (72 atoms): 1,371 to 2,307 s each on 16 vCPUs (AMD EPYC, Intel Xeon).", "a film's one-shot HSE06 single point in VASP, after one in r²SCAN+rVV10, 4 runs (72 atoms): 883 to 1,009 s each on 16 vCPUs (AMD EPYC, Intel Xeon).", "a crystal's single points in VASP, in r²SCAN+rVV10, r²SCAN, PBEsol and the LDA, with Bader's charges by critic2, 2 runs (10 to 24 atoms): 283 to 471 s each on 8 vCPUs (AMD EPYC).", "a crystal's one-shot HSE06 single point in VASP, after one in r²SCAN+rVV10 (24 atoms): 163 s on 16 vCPUs (AMD EPYC).", "a crystal's r²SCAN+rVV10 relaxation in VASP, with steps from PET-MAD (10 atoms): 385 s on 8 vCPUs (AMD EPYC).", "a crystal's one-shot HSE06 single point in VASP, after one in r²SCAN+rVV10, 2 runs (10 to 12 atoms): 135 to 153 s each on 8 vCPUs (AMD EPYC).", "a crystal's single points in VASP, in r²SCAN+rVV10, r²SCAN, PBEsol and the LDA, with Bader's charges by critic2 (12 atoms): 176 s on 16 vCPUs (AMD EPYC).", "a molecule's r²SCAN+rVV10 relaxation in VASP, and its single points in the other functionals, 2 runs (2 to 3 atoms): 457 to 496 s each on 16 vCPUs (AMD EPYC)."]}